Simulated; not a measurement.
{"formula": "BaSrGaGeN", "space_group": "P2_1/m", "property": "electric field gradients and quadrupole couplings", "method": {"name": "r²SCAN+rVV10", "program": "dft", "known_error": "In our tests on 74 crystals, 83 quadrupole couplings of various elements lay typically 10% from the measured ones, and within 25% four times in five, though small ones can be far off."}, "notes": ["The gradients are for atoms at rest. Vzz is the tensor's principal value of largest size. A coupling is the size of eQVzz/h, for the isotope's tabulated quadrupole moment Q (Stone, IAEA, INDC(NDS)-0833, 2021)."], "caution": "Some of these results are doubtful; see the notes after them.", "structure": {"cell": {"a": 7.057, "b": 4.111, "c": 9.007, "beta": 108.74}, "sites": [["Ba", "2e", 0.2078, 0.25, 0.4621], ["Sr", "2e", 0.1854, 0.25, 0.881], ["Ga", "2e", 0.5362, 0.25, 0.236], ["Ge", "2e", 0.6692, 0.25, 0.8103], ["N", "2e", 0.8179, 0.25, 0.3172]], "relaxed_in": "r²SCAN+rVV10", "starting_structure": "a calculated one from the Open Quantum Materials Database"}, "values": {"sites": {"Ba": {"Vzz_1e21_V_per_m2": 4.58, "asymmetry": 0.5, "isotope": "137Ba", "quadrupole_coupling_size_MHz": 26.1, "highest_NQR_line_MHz": 13.6}, "Sr": {"Vzz_1e21_V_per_m2": 5.09, "asymmetry": 0.48, "isotope": "87Sr", "quadrupole_coupling_size_MHz": 37.5, "highest_NQR_line_MHz": 6.13}, "Ga": {"Vzz_1e21_V_per_m2": 16.0, "asymmetry": 0.53, "Vzz_axis": "along c", "isotope": "69Ga", "quadrupole_coupling_size_MHz": 66.3, "highest_NQR_line_MHz": 34.7}, "Ge": {"Vzz_1e21_V_per_m2": 3.62, "asymmetry": 0.8, "isotope": "73Ge", "quadrupole_coupling_size_MHz": 17.1, "highest_NQR_line_MHz": 2.7}, "N": {"Vzz_1e21_V_per_m2": -2.38, "asymmetry": 0.68, "isotope": "14N", "quadrupole_coupling_size_MHz": 1.17, "highest_NQR_line_MHz": 1.08}}}, "ground_state": {"method": "r²SCAN+rVV10", "program": "dft", "energy_above_hull_meV_per_atom": 19, "magnetic_order": "none"}, "notes_on_the_results": {"notes": ["By Löwdin's projections, Ga's p orbital along the axis of Vzz holds 0.58 electrons, and the two across it 0.68 each on average. These counts move charge from anions to cations, so they compare only between sites with like neighbours, and to about 0.03 electron. In our tests an imbalance of under 0.2 electron followed the gradient poorly.", "Where the asymmetry is near 1, Vzz's sign and axis say little.", "The remaining notes are on the crystal's structure and ground state.", "In r²SCAN+rVV10, a gap as narrow as this crystal's is often half the real one, or less."]}, "run_times": {"this_property": ["r²SCAN+rVV10 single point with electric field gradients (10 atoms, 144 k-points): 28 s on 4 vCPUs (AMD EPYC).", "r²SCAN+rVV10 single point (10 atoms, 144 k-points): 33 s on 4 vCPUs (AMD EPYC).", "Together these used 4.1 vCPU-minutes."]}}